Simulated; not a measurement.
{"formula": "ZrTiAu4", "space_group": "P4/mmm", "property": "optical response and colour of a metal", "method": {"name": "r²SCAN", "program": "dft", "known_error": "In our tests on 21 metals, its reflectance near 633 nm missed the measured one by 4 percentage points in the median, but by 19 to 28 in copper, TiN and AuAl₂, and in an earlier test by 38 in VN."}, "notes": ["The spectrum is that of independent particles, without local fields or spin–orbit coupling. The free electrons' damping isn't calculated, but taken as 0.1 eV. The transitions between bands are smeared by 0.1 eV, and their lifetimes, which would smooth peaks and dips, are left out.", "A reflectance is a flat surface's at normal incidence, and the colour is that of its mirror reflection in daylight. They and ε are means over polarisations. The film is free-standing and has that mean ε, and the sunlight is AM1.5G. The sphere is far smaller than the wavelength, and a value for a range is a mean over photon energy.", "r²SCAN puts the filled d bands of Au too high, so any transitions from them begin too low, in a true metal by some tenths of an eV. These are the figures of the magnetic order that is given, and can change much with that order. The plasma energy and colour can be far off if the moments are false.", "The lowest plasmon is taken as the first energy at which ε₁ rises through zero with an ε₂ under 2, or under 5 if that zero is sharp. The strongest peak of energy loss can lie far higher. Over 8 eV ε₁ often grazes zero, so the plasmon can be many eV wide, and another zero could have counted. Its energy hasn't been tested against measurement.", "The remaining notes are on the crystal's structure and ground state.", "r²SCAN can give a metal moments that are too large, or that the real one lacks, and can choose the wrong order."], "structure": {"cell": {"a": 3.511, "c": 8.697}, "sites": [["Zr", "1a", 0, 0, 0], ["Ti", "1d", 0.5, 0.5, 0.5], ["Au", "2g", 0, 0, 0.3393], ["Au", "2h", 0.5, 0.5, 0.1734]], "relaxed_in": "r²SCAN", "starting_structure": "a calculated one from the Alexandria database"}, "values": {"unscreened_plasma_energy_of_free_electrons_eV": 2.4, "least_unscreened_plasma_energy_over_polarisations_eV": 1.62, "polarisation_of_plasmon_and_onset": "across c", "lowest_plasmon_eV": 10.82, "interband_onset_eV": null, "reflectance_percent": {"450 nm": 45, "550 nm": 51, "633 nm": 50, "650 nm": 51}, "permittivity_at_633_nm": {"ε1": 6.7, "ε2": 21}, "interband_ε2": {"0.5 eV": 21, "0.75 eV": 34, "1 eV": 32, "1.25 eV": 21, "1.5 eV": 23, "2 eV": 21, "3 eV": 11, "5 eV": 16}, "colour_CIELAB": {"L*": 76, "a*": -3, "b*": 6, "C*": 6}, "sunlight_absorbed_by_an_opaque_piece_percent": 49, "daylight_through_a_10_nm_film_percent": 22, "width_of_hyperbolic_range_eV": 0.0, "absorption_of_a_small_sphere_in_water_um2_per_um3": {"400 to 700 nm": 14, "700 to 1350 nm": 4.5}, "mean_interband_ε2_from_800_to_2500_nm": 27}, "ground_state": {"method": "r²SCAN", "program": "dft", "energy_above_hull_meV_per_atom": 12, "magnetic_order": "ferromagnetic"}, "notes_on_the_results": {"notes": ["The free electrons' plasma energy is 2.40 eV (2.7 across c and 1.6 along c). The plasmon is given for light polarised across c, where the crystal conducts best. That polarisation's ε₁ first rises through zero at 0.45 eV, but with an ε₂ of 25 that is too damped to count as a plasmon. The lowest zero that is sharp, or has little loss, is the plasmon at 10.82 eV.", "Up to 8 eV, the mean ε₂ of the transitions between bands has local peaks of 36 at 0.8 eV and 16 at 4.7 eV. For light polarised across c, the ε₂ of the transitions between bands is already over 1 at 0.3 eV, the lowest energy that is looked at, so no onset is given. A clear window, in which it stays under 1 just above the plasmon, is looked for only where the plasmon lies under 5 eV.", "At 633 nm, by axis, ε is 8.4 + 18i across c and 3.4 + 28i along c. Depending on the polarisation, it reflects 47% across c and 57% along c, a contrast of 11 points by the unrounded values.", "Between 0.5 and 5 eV, a small sphere of it in water absorbs with its most prominent peak at 2.96 eV, where its cross-section for each volume is 22 μm² per μm³ and ε is −0.41 + 8.6i for the polarisation that absorbs most. By 5 eV that cross-section has risen further, to 34. The sphere's plasmon needs ε₁ near −3.5 and a small ε₂.", "From 2.25 eV to 2.98 eV, ε₁ is negative for one polarisation and positive for another, and that is the widest of several such stretches. But to count as hyperbolic it has to be larger in size than ε₂ in both, and no such range is 0.05 eV wide. Within that stretch it comes nearest at 2.68 eV, where ε is 5.4 + 13i across c and −5.5 + 13i along c."]}, "run_times": {"this_property": ["r²SCAN single point with independent-particle optics (6 atoms, 784 k-points, 196-point k-mesh for the optics, 93 bands, k·p interpolation between the k-points, spin-polarised): 55 s on 4 vCPUs (AMD EPYC)."]}}